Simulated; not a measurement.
{"formula": "Ca4GdO(BO3)3", "space_group": "Cm", "property": "the elastic constants, and the bulk, shear and Young's moduli, in HSE06", "method": {"name": "small strains in HSE06, starting from the crystal as relaxed in HSE06", "program": "dft", "run_in": "HSE06", "as_run": ["The DFT code strained the relaxed crystal in HSE06. Its stresses aren't corrected for its coarse k-mesh, since we make no such correction for a magnetic insulator."], "in_general": "The crystal is relaxed in HSE06, with D3 dispersion if its ground state is in HSE06+D3 or has layers, chains or molecules, and strained slightly along each independent direction, in its magnetic order. Each cell's atoms are relaxed on a coarse k-mesh, and r²SCAN's change of stress on a fine one corrects for that, except in magnetic, correlated or nearly gapless insulators. The moduli are Hill's means at 0 K. The DFT code relaxes the crystal and each strained cell's atoms, and gives the stresses. Our own scripts combine them and fit the constants."}, "notes": ["The DFT code strained the relaxed crystal in HSE06. Its stresses aren't corrected for its coarse k-mesh, since we make no such correction for a magnetic insulator."], "values": {"bulk_modulus_in_HSE06_in_GPa": 104, "shear_modulus_in_HSE06_in_GPa": 45, "Young's_modulus_in_HSE06_in_GPa": 119}, "structure": {"cell": {"a": 8.09, "b": 16.032, "c": 3.559, "beta": 101.35}, "sites": [["Ca", "4b", 0, 0.1128, 0], ["Ca", "4b", 0.1224, 0.3181, 0.3316], ["Gd", "2a", 0.3594, 0, 0.6759], ["B", "2a", 0.734, 0, 0.3741], ["B", "4b", 0.3076, 0.1949, 0.7534], ["O", "2a", 0.1866, 0, 0.0951], ["O", "2a", 0.5602, 0, 0.2813], ["O", "4b", 0.1511, 0.1722, 0.5562], ["O", "4b", 0.3195, 0.4256, 0.4203], ["O", "4b", 0.3254, 0.2696, 0.9436], ["O", "4b", 0.445, 0.1433, 0.7558]], "relaxed_in": "HSE06", "starting_structure": "a measured one from the Crystallography Open Database"}, "notes_on_the_results": {"notes": ["Elastic constants in GPa (atoms relaxed under strains of about 1%, x along a and y in the plane of a and b): C₁₁ = 172, C₁₂ = 65.5, C₁₃ = 79.5, C₂₂ = 175, C₂₃ = 67.0, C₃₃ = 166, C₄₄ = 32.0, C₅₅ = 45.7, C₆₆ = 53.2, C₁₅ = 3.1, C₂₅ = 0.7, C₃₅ = 4.8, C₄₆ = 4.9.", "A polycrystal, by Hill's mean: bulk modulus 104 GPa, shear modulus 45.2 GPa, Young's modulus 119 GPa, Poisson's ratio 0.31."]}, "run_times": {"this_calculation": ["HSE06 relaxation in a fixed cell for the elastic constants, 9 runs (36 atoms, 9 k-points, spin-polarised): from 15 min (8 steps) to 44 min (9 steps) on 16 vCPUs, summing to 3.9 h."]}}